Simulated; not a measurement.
{"formula": "In2USnBr8", "space_group": "P-1", "property": "effective masses", "method": {"name": "r²SCAN+U without spin–orbit coupling or phonons, as the bare bands' conductivity masses, averaged over each edge's carriers at 300 K", "program": "The DFT code and BoltzTraP2 26.3.1", "known_error": "We have no test on magnets or on bands as narrow as its electrons', whose masses depend strongly on the functional and the U, and whose real carriers often hop as small polarons."}, "notes": ["A carrier's mass is the harmonic mean over directions.", "The distance to the next band is the least at one k-point, among the states within 0.1 eV of the edge.", "A density-of-states mass is that of one band with both spins which would hold as many carriers.", "The moments are held in their order, which a real crystal may have lost at 300 K. Another order, even of nearly the same energy, can halve or double a heavy mass.", "Values are capped at 50 mₑ. A heavier mass is only rough, and the interpolation's noise can make it far too light.", "These masses can depend strongly on the U, and with the same U two codes differed by a quarter in one of our tests. Real carriers in such a crystal may hop as small polarons, which are left out.", "In reality an actinide's 5f bands are much changed by spin–orbit coupling and by correlation, which are left out, so the figures for any edge that is made of them are only a rough guide.", "Coordinates of k are in the reciprocal axes of the conventional cell.", "The remaining notes are on the crystal's structure and ground state.", "The ground state's moments on uranium are the spins alone, without the orbital moments that spin–orbit coupling brings. The real moments on uranium, and their order, may be quite different, or they may vanish.", "An order of f orbitals can distort a crystal far more here than it really does.", "In our tests on UO₂, CeO₂ and CeF₃, the gap in r²SCAN+U was about 1 to 3 eV too narrow (against the measured gaps in Chen and Kaltsoyannis, J. Phys. Chem. C 126, 11426, 2022; Lukens et al., Chemical Science, 2023; and Itoh et al., Journal of Luminescence, 2009).", "r²SCAN+U can choose the wrong magnetic order, or give one to a crystal that really has none."], "caution": "Some of these results are doubtful; see the notes after them.", "structure": {"cell": {"a": 7.238, "b": 8.035, "c": 8.794, "alpha": 75.48, "beta": 73.11, "gamma": 74.02}, "sites": [["In", "2i", 0.4347, 0.3755, 0.7688], ["U", "1a", 0, 0, 0], ["Sn", "1b", 0, 0, 0.5], ["Br", "2i", 0.1785, 0.6498, 0.0525], ["Br", "2i", 0.2198, 0.6335, 0.5255], ["Br", "2i", 0.2495, 0.071, 0.1594], ["Br", "2i", 0.2562, 0.0623, 0.6872]], "relaxed_in": "r²SCAN+U (U = 1 eV on uranium)", "starting_structure": "a calculated one from the Alexandria database"}, "values": {"electron_mass_mₑ": "over 50", "electron_masses_by_direction_mₑ": {"at 9° from b": 27, "at 23° from the normal to the bc plane": "over 50", "at 20° from [101]": "over 50"}, "electron_density_of_states_mass_mₑ": 10, "effective_density_of_conduction_states_at_300_K_per_cm3": 8.1e+20, "conduction_bottom_at": "zone-boundary point k = (0.5, 0.5, 0)", "distance_to_the_next_conduction_band_of_its_spin_eV": 0.09, "distance_to_the_conduction_bottom_of_the_other_spin_eV": 0.98, "hole_mass_mₑ": 2.3, "hole_masses_by_direction_mₑ": {"at 13° from b": 1.4, "at 23° from a": 2.7, "at 17° from [10−1]": 4.0}, "hole_density_of_states_mass_mₑ": 3.0, "effective_density_of_valence_states_at_300_K_per_cm3": 1.3e+20, "valence_top_at": "near k = (−0.35, 0.06, 0.21)", "distance_to_the_next_valence_band_of_its_spin_eV": 0.16, "distance_to_the_valence_top_of_the_other_spin_eV": 0.01}, "ground_state": {"method": "r²SCAN+U", "program": "dft", "energy_above_hull_meV_per_atom": 65, "magnetic_order": "ferromagnetic", "kind_of_order_is_decided_in_this_method": false}, "notes_on_the_results": {"notes": ["Electrons, whose edge lies at the zone-boundary point k = (0.5, 0.5, 0): 27.1 mₑ at 9° from b, 110 at 23° from the normal to the bc plane and 260 at 20° from [101], with a harmonic mean of 60. Their density-of-states mass, that of one band with both spins which would hold as many carriers as all their valleys do, is 10.1 mₑ. At the edge's own wavevector, the next band of its spin lies 0.16 eV higher. Among the states within 0.1 eV of the edge, that vertical distance falls to about 0.09 eV. The other spin's edge lies about 0.98 eV higher.", "The gap of these bands, 1.10 eV, is well under HSE06's, 1.99, so their edges may be other states than the real ones, or have other shapes.", "The remaining notes are on the crystal's structure and ground state.", "The crystal's relaxation moved far from the starting structure.", "The crystal's relaxation began in space group P2/m with 12 atoms in the primitive cell, and didn't keep that symmetry.", "The magnetic order is undecided, since the lowest states are too close to rank with confidence."]}, "run_times": {"this_property": ["r²SCAN+U single point with band energies, 6 runs (12 atoms, 96 k-points, spin-polarised): from 2.4 min (bands at 1 k-point) to 4.8 min (bands at 320 k-points) on 16 vCPUs (Intel Xeon), summing to 22 min.", "BoltzTraP2, band interpolation and Boltzmann transport (12 atoms, 7 bands, 572 irreducible k-points): 6 s on 4 vCPUs (AMD EPYC).", "Together these used 5.9 vCPU-hours."]}}